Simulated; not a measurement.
{"formula": "Ti12ZnGa3", "space_group": "P4/mmm", "property": "plasma frequency and Fermi velocity", "method": {"name": "r²SCAN", "program": "The DFT code and BoltzTraP2 26.3.1", "known_error": "In our tests on 28 metals, its plasma frequencies missed the measured ones by 13% in the median and were mostly too high, most of all in the magnets Fe and FeSn, at 1.7 and 2.6 times the measured."}, "notes": ["BoltzTraP2 interpolated the bands from 1309 irreducible k-points. The sums over the Fermi surface are at 300 K, without spin–orbit coupling. The plasma frequency is Drude's, unscreened. All electrons are taken to have one mean free path λ, which isn't calculated. Correlations that make electrons heavier are left out.", "These are the figures of the magnetic order that is given, and can change much with that order."], "caution": "The crystal's structure or ground state is in some doubt; see the notes after the results.", "values": {"plasma_frequency_eV": 2.6, "rms_fermi_velocity_1e5_m_per_s": 2.12, "resistivity_times_mean_free_path_1e-16_ohm_m2": 16.6, "lowest_plasma_frequency_eV": 2.47, "highest_plasma_frequency_eV": 2.82, "resistivity_times_mean_free_path_along_best_axis_1e-16_ohm_m2": 14.4, "resistivity_times_mean_free_path_along_worst_axis_1e-16_ohm_m2": 18.0}, "structure": {"cell": {"a": 4.027, "c": 15.956}, "sites": [["Ti", "1a", 0, 0, 0], ["Ti", "1b", 0, 0, 0.5], ["Ti", "2g", 0, 0, 0.2494], ["Ti", "4i", 0, 0.5, 0.1252], ["Ti", "4i", 0, 0.5, 0.375], ["Zn", "1c", 0.5, 0.5, 0], ["Ga", "1d", 0.5, 0.5, 0.5], ["Ga", "2h", 0.5, 0.5, 0.2493]], "relaxed_in": "r²SCAN", "starting_structure": "a calculated one from the Alexandria database"}, "ground_state": {"method": "r²SCAN", "program": "dft", "energy_above_hull_meV_per_atom": 10, "magnetic_order": "antiferromagnetic"}, "notes_on_the_results": {"notes": ["The plasma frequency is 2.47 eV in the ab plane and 2.82 along c, with a root mean square of 2.60. On their own k-mesh, these sums have 0.93 states per eV and atom at the Fermi level.", "The resistivity times λ is 18.0 × 10⁻¹⁶ Ω m² in the ab plane and 14.4 along c, with a harmonic mean of 16.6.", "The remaining notes are on the crystal's structure and ground state.", "DFT often gives a metal weak moments that the real one lacks, so this one's may not be real."]}, "run_times": {"this_property": ["r²SCAN single point with band energies, 11 runs (16 atoms, 864 k-points, spin-polarised): from 67 s (bands at 437 k-points) to 3.3 min (bands at 540 k-points) on 16 vCPUs (AMD EPYC), summing to 23 min.", "BoltzTraP2, band interpolation and Boltzmann transport, 5 runs (16 atoms, 26 bands): from 6 s (40 irreducible k-points) to 16 s (1,309 irreducible k-points) on 4 vCPUs (AMD EPYC), summing to 42 s.", "Together these used 6.2 vCPU-hours."]}}